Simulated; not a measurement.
{"formula": "LaSe", "space_group": "Fm-3m", "property": "relaxed structure and ground state", "method": {"name": "PBE", "program": "VASP 6.6.1", "in_general": "The crystal is relaxed with density functional theory in VASP, a plane-wave PAW code, using PBE, a GGA functional, with spin. DFT starts from a learned potential's guess (PET-MAD or PET-OMat) where that lies near the starting structure, and from the starting structure too where the guess goes far. A few collinear magnetic orders are tried wherever a moment survives, and the relaxation keeps the starting symmetry unless such an order lowers it. All this is at 0 K, for perfectly ordered crystals, without zero-point energy, spin–orbit coupling, a Hubbard U or long-range dispersion forces. VASP gives the energies, forces and stresses, and our own optimiser moves the atoms and the cell, with the stress corrected for the finite cutoff."}, "structure": {"cell": {"a": 6.106}, "sites": [["La", "4a", 0, 0, 0], ["Se", "4b", 0.5, 0.5, 0.5]], "relaxed_in": "PBE", "starting_structure": "a measured one from the Crystallography Open Database", "before_relaxation": {"space_group": "Fm-3m", "cell": {"a": 6.044}, "sites": [["La", "4a", 0, 0, 0], ["Se", "4b", 0.5, 0.5, 0.5]]}}, "values": {"volume_Å3_per_atom": 28.46, "density_g_per_cm3": 6.36, "formation_energy_eV_per_atom": -1.991, "band_gap_eV": 0.0, "magnetic_order": "none"}, "measured": ["Measured at an unlisted temperature: a = 6.044 Å (Inorganic Materials (USSR) 5, 217, 1969; COD 1539378). The relaxed volume is 3.1% larger."], "notes_on_the_results": {"notes": ["Relaxed LaSe: space group Fm-3m, 2 atoms in the primitive cell, 28.46 Å³ per atom, 6.36 g/cm³", "Neighbours: La has 6 Se at 3.05 Å [LaSe₆ octahedron]. Se has 6 La at 3.05 Å.", "Formation energy: −1.991 eV per atom, from double hcp La (space group P6_3/mmc) and trigonal Se (space group P3_121).", "Magnetism: no moments. No lower state came from starting with parallel spins. The first, coarse run had moments, which died in the relaxation.", "Band gap (PBE): none, so it is a metal. The density of states at the Fermi level, averaged over about 0.1 eV, is 0.68 per eV per atom."]}, "run_times": {"this_calculation": ["VASP, PBE single point, 3 runs (2 atoms, light settings): from 7 s (9×9×9 k-mesh) to 11 s (9×9×9 k-mesh, spin-polarised) on 16 vCPUs (Intel Xeon), summing to 27 s.", "The learned potential PET-OMat, finite-difference Hessian to precondition DFT's relaxation, 3 runs (2 atoms): 10 to 14 s each on 4 vCPUs (AMD EPYC), summing to 34 s.", "VASP, PBE relaxation, 3 runs (2 atoms, 2 steps): from 21 s (2,000 k-points) to 31 s (1,024 k-points, spin-polarised) on 16 vCPUs, summing to 74 s.", "VASP, PBE single point with band energies (2 atoms, 9×9×9 k-mesh, bands at 72 k-points): 8 s on 16 vCPUs (AMD EPYC).", "Together these used 31 vCPU-minutes."]}}